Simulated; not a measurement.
{"formula": "K4Ce3PmS8", "space_group": "R-3m", "property": "refractive index and optical absorption", "method": {"name": "r²SCAN+rVV10 by independent particles, moved to HSE06's gap, without excitons, local fields, phonons or spin–orbit coupling", "program": "our DFT code", "known_error": "We have no test on magnets or with 4f electrons held in the core, and in our tests on 54 other crystals with direct gaps over 1.2 eV, it missed the refractive index measured below the gap by 3% on average."}, "notes": ["Spin–orbit coupling, which is left out, splits a partly filled f shell, and may change the gap and this spectrum markedly.", "The onsets share the error of HSE06's gap. We have no test on such magnets, and in our tests on 44 magnetic insulators of 3d metals HSE06 missed the measured gap by 0.7 eV on average.", "The remaining notes are on the crystal's structure and ground state.", "Pm is calculated as trivalent, with its 4f electrons held in the core, so their moment and levels are left out. Its PAW file is pslibrary's, regenerated with an added f projector that was set by agreement with VASP.", "r²SCAN leaves the 4f electron of trivalent Ce at the Fermi level, which can make an insulator a metal. A partly filled 4f shell has several states in r²SCAN, and a calculation can end in one that is up to 0.1 eV per atom above the lowest.", "Beside the open 4f shell of trivalent Ce, Eu or Yb, the gap in r²SCAN+rVV10 usually opens at the 4f levels, and was 4 to 8 times too narrow in our tests on five oxides.", "r²SCAN+rVV10 can choose the wrong magnetic order, or give one to a crystal that really has none."], "caution": "The crystal's structure or ground state is in some doubt; see the notes after the results.", "values": {"refractive_index_at_long_wavelengths": 2.01, "electronic_permittivity": 4.05, "refractive_index_at_589_nm": 2.07, "refractive_index_at_589_nm_by_polarisation": {"across c": 2.11, "along c": 1.99}, "birefringence_at_long_wavelengths": 0.105, "birefringence_at_589_nm": 0.125, "abbe_number": 21, "onset_of_direct_absorption_at_1_per_μm_eV": 2.96, "onset_above_band_gap_eV": 0.06, "onset_of_direct_absorption_at_10_per_μm_eV": 5.41, "direct_absorption_at_589_nm_per_μm": 0, "efficiency_of_an_ideal_solar_cell_0.5_μm_thick_by_direct_absorption_percent": 4.5}, "structure": {"cell": {"a": 8.399, "c": 21.789}, "sites": [["K", "3a", 0, 0, 0], ["K", "9e", 0.5, 0, 0], ["Ce", "9d", 0.5, 0, 0.5], ["Pm", "3b", 0, 0, 0.5], ["S", "6c", 0, 0, 0.2369], ["S", "18h", 0.1653, 0.8347, 0.5699]], "relaxed_in": "r²SCAN+rVV10", "starting_structure": "a calculated one from the Alexandria database"}, "ground_state": {"method": "r²SCAN+rVV10", "program": "our DFT code", "energy_above_hull_meV_per_atom": 0, "magnetic_order_without_the_4f_moments_of_Pm": "ferromagnetic", "kind_of_order_is_decided_in_this_method": false}, "notes_on_the_results": {"notes": ["Every transition is moved up by 2.16 eV, which makes the least direct gap 2.90 eV, as in HSE06. That is also its band gap. The calculated cell is nearly 4 copies of a smaller one, whose bands it folds together, so the least direct gap here may be an indirect gap of that smaller cell.", "The transition across r²SCAN+rVV10's least direct gap, at Γ in this cell's folded zone, is weak: its Kane energy 2|p|²/m is 0.03 eV, as a mean over polarisations (0.05 across c and 0.00 along c). That is summed over the 2 transitions within about 0.03 eV of the lowest. The first transition at that point whose mean Kane energy is 1 eV or more lies 2.39 eV higher.", "Some polarisation reaches 1 per μm at 2.95 eV, and at 3.03 eV all of them do, a spread of 0.08 eV. By axis, it is first reached at 2.95 eV across c and 3.03 eV along c.", "Up to 10 eV, the mean ε₂, smoothed by 0.1 eV, has peaks of 0.43 at 3.1 eV, 5.6 at 6.2 eV and 7.7 at 8.9 eV.", "The mean indices, the absorption, its onsets and the efficiency are from n and k averaged over the three principal polarisations, whose permittivities are the eigenvalues of the complex tensor. The electronic permittivity is the mean of those eigenvalues in the static limit, and so needn't be the mean index squared.", "Sunlight (AM1.5G) offers 2.4 mA/cm² above the band gap of 2.90 eV, of which a film 500 nm thick on a mirror, with no reflection at its front, absorbs 1.9. With only the radiative loss of a perfect absorber with that gap, a film's efficiency would be 4.5%. That is as uncertain as the absorption near the edge.", "The shift exceeds the gap that it corrects, so the strength of the absorption near the edge is uncertain. Where that absorption is strong, the index is uncertain too, even at long wavelengths. A first run for the spectrum, which isn't listed, settled in another electronic state. It was repeated with the program's search for lower states left on, as it is by default, and then reached the ground state's energy. The same happened to the run for the transitions at the least direct gap. In a magnet one shift for all transitions is crude, and those within an ion's own shell, which colour many such crystals, are missing. The 4f electrons of Pm are held in the core, so every transition from or to them is missing, and the real crystal can absorb light below these onsets. r²SCAN+rVV10 misplaces the f levels of Ce, so the transitions from or to them are unreliable.", "The remaining notes are on the crystal's structure and ground state.", "The magnetic order is undecided, since the lowest states are too close to rank with confidence."]}, "run_times": {"this_property": ["Our DFT code, HSE06 single point with band energies (16 atoms, 16 k-points, bands at 2 k-points, spin-polarised): 2.5 min on 16 vCPUs (AMD EPYC).", "Our DFT code, r²SCAN+rVV10 single point with independent-particle optics, 2 runs (16 atoms, 98 k-points, spin-polarised): 6.8 min (1 k-point for the optics, 66 empty bands) and 19 min (120 empty bands, k·p interpolation between the k-points) on 16 vCPUs (Intel Xeon).", "Together these used 7.6 vCPU-hours."]}}